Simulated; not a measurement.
{"formula": "Ti2In5", "space_group": "P4/mbm", "property": "dilute substitutional solute", "of": {"solute": "Ir"}, "method": {"name": "r²SCAN supercell, relaxed in a fixed cell and corrected for its strain", "program": "dft", "known_error": "In pure non-magnetic metals, plain r²SCAN missed 22 measured heats of solution by 0.13 eV on average and up to 0.5, 32 changes of volume by 0.6 Å³ and up to 3.8, with transition metals' the worst, and 18 bindings with a vacancy by 0.07 eV and up to 0.2, and all three heats at saturation were 0.3 to 0.7 eV too high; no compound was checked; no magnet was checked in this functional."}, "notes": ["One atom of Ir took the place of one of In or Ti in an antiferromagnetic supercell of 56 atoms that repeats every 11.7 Å, and the atoms were relaxed in the fixed cell. Each of three unlike sites was calculated.", "An element's sites are numbered in the order in which the structure lists them.", "The remaining notes are on the crystal's structure and ground state.", "r²SCAN can give a metal moments that are too large, or that the real one lacks, and can choose the wrong order."], "caution": "Some of these results are doubtful; see the notes after them.", "values": {"heat_of_solution_from_its_element_eV": null, "heat_of_solution_at_saturation_eV": null, "change_of_volume_Å3_per_solute_atom": null}, "structure": {"cell": {"a": 10.025, "c": 3.004}, "sites": [["Ti", "4g", 0.1796, 0.6796, 0], ["In", "2c", 0, 0.5, 0.5], ["In", "8j", 0.0641, 0.207, 0.5]], "relaxed_in": "r²SCAN", "starting_structure": "a measured one from the Crystallography Open Database"}, "ground_state": {"method": "r²SCAN", "program": "dft", "energy_above_hull_meV_per_atom": 0, "magnetic_order": "antiferromagnetic"}, "notes_on_the_results": {"notes": ["With the Ir on Ti, a check fails. It changes the moments of atoms over 5.1 Å away by up to 0.4 μB, so the supercell has left the crystal's magnetic state. So the numbers below are only as calculated, and none counts as a value.", "Its heat of solution on In1 is −0.34 eV, counted from fcc Ir (space group Fm-3m), so dissolving it gives off heat. That is for the growth of the host that favours the solute most, with a chemical potential, counted from the element at 0 K, of −0.24 eV for In, in equilibrium with solid TiIn from the Materials Project. The heat would be −0.25 eV on In2 and 0.29 eV on Ti, in the growth that favours each. So those differences needn't be site preferences. The Ir prefers the site of In1 to that of Ti by 1.22 eV where the host is grown poorest in In, and the site of In1 to that of Ti by 0.39 eV where it is poorest in Ti. At saturation the heat on In1 is 1.04 eV, with chemical potentials, counted from the elements at 0 K, of −1.15 eV for Ir and 0.00 eV for In, in equilibrium with solid Ir₂In₉ (structure by analogy) and solid Ti₃Ir₂In₃ (structure by analogy). That heat depends on how stable solid Ir₂In₉ and solid Ti₃Ir₂In₃ really are, for which only a predicted structure was used. The higher the heat at saturation, the less dissolves.", "With the Ir on In1, relaxing moves the nearest atoms: 4 Ti by 0.09 Å inwards; 6 In by 0.17 Å inwards on average. The Ir stays on the site, and as nearest neighbours has 6 In at 2.83 Å and 4 Ti at 2.87 Å. By the cell's stress and the host's bulk modulus, each atom of Ir would shrink the crystal by 8.1 Å³, or 38% of a mean atom's volume. The Ir has next to no moment.", "On In2 the Ir would change the volume by −7.4 Å³, has next to no moment, and has 4 Ti at 2.57 to 3.46 Å and 6 In at 2.76 to 2.96 Å.", "No site between the atoms was calculated. Each cell was relaxed again after the Ir had been pushed 0.3 Å off its place, so that no symmetry could hold it. That relaxation gained 0.02 eV for the lone Ir on Ti, but a later run or check failed there, so the results above leave that out. A lower form may still have been missed. Zero-point motion and the entropy of vibrations are left out."]}, "run_times": {"this_property": ["Choice of a supercell: 3 s on 16 vCPUs (AMD EPYC).", "r²SCAN single point, 15 runs (spin-polarised): from 31 s (14 atoms, 500 k-points) to 18 min (56 atoms, 5×5×5 k-mesh) on 16 vCPUs, summing to 54 min.", "r²SCAN relaxation in a fixed cell, 10 runs (56 atoms, 3×3×3 k-mesh, spin-polarised): from 80 s (3 steps) to 7.2 min (7 steps) on 16 vCPUs (AMD EPYC), summing to 36 min.", "Together these used 24 vCPU-hours.", "Its runs, timed or not, include those on the perfect crystal, but not any shared ones behind its elements' energies and its competing phases."]}}